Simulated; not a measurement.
{"formula": "Li2NpHfO6", "space_group": "P2_1/c", "property": "relaxed structure and formation energy", "method": {"name": "r²SCAN", "program": "dft", "known_error": "On compounds of Pa to Cm in our tests, with or without rVV10, it missed over 50 measured formation enthalpies by 0.07 to 0.08 eV per atom and 147 volumes by 2.2% on average."}, "notes": ["A learned potential took the relaxation's first steps, and DFT finished it. No distortion of lower symmetry was looked for, except any that an order of spins or orbitals brings, so the crystal may be unstable against one.", "The values with spin–orbit coupling rest on a further run, with no atom moved and the spins started along c. All the others leave it out. With Pa to Cm we haven't tested the coupling's effect on the formation energy against measurement, and it can differ much between functionals and between programs.", "The hull is built from a list of measured and predicted phases of these elements, in the same method. Most of those were relaxed by a learned potential and then loosely by DFT, which in a few left the potential's cell as it was.", "In our tests the cohesive energies of 22 transition metals missed by 0.4 eV per atom on average, and a compound carries its elements' errors in proportion.", "In our tests the cohesive energies of Th to Cm missed by up to 1 eV per atom.", "A label such as O1 counts that element's sites, in the structure's order.", "Through its 9 O, Li shares faces with 1 Np and 1 Hf, edges with 6 Li, 3 Np and 3 Hf, and corners with 6 Li. Through its 6 O, Np shares faces with 2 Li, edges with 6 Li, and corners with 6 Hf. Through its 6 O, Hf shares faces with 2 Li, edges with 6 Li, and corners with 6 Np.", "The formation energy is relative to bcc Li, α-Np, hcp Hf and O₂ molecules.", "Our list of phases has no other structure of this formula, so none was compared.", "A partly filled 5f shell has several states in r²SCAN, and a calculation can end in one that is up to 0.1 eV per atom above the lowest, with another gap and another ranking of the magnetic orders.", "The moments on neptunium are the spins alone, without the orbital moment, which opposes the spin and is usually as large or larger. The real moments on neptunium, and their order, may be quite different, or they may vanish.", "Neptunium has no stable isotope, so this crystal is radioactive.", "Its gap is called direct or indirect in the zone of the magnetic cell, which is twice as large as the crystal's primitive cell and folds its bands. r²SCAN puts the filled 5f levels of neptunium too high and the empty ones too low, so the real gap may be much wider than r²SCAN's, as it was by 1.5 to 2 eV in our tests of three dioxides.", "With spin–orbit coupling a gap in r²SCAN is usually too narrow, so it needn't be nearer the real one than the gap without.", "r²SCAN can choose the wrong magnetic order, or give one to a crystal that really has none."], "caution": "Some of these results are doubtful; see the notes after them.", "values": {"formation_energy_eV_per_atom": -3.021, "energy_above_hull_meV_per_atom": 65, "cohesive_energy_eV_per_atom": 6.11, "band_gap_eV": 2.14, "gap_is_direct": true, "least_direct_gap_eV": 2.14, "density_g_per_cm3": 7.44, "volume_Å3_per_atom": 11.73, "magnetic_order": "antiferromagnetic", "kind_of_order_is_decided_in_this_method": true, "net_moment_μB_per_formula_unit": 0.0, "formation_energy_with_spin_orbit_eV_per_atom": -3.05, "band_gap_with_spin_orbit_eV": 1.84, "dimensions_of_bonding": 3, "is_polar": false, "nearest_neighbours_Å": {"Li–O": 1.97, "Np–O": 2.05, "Hf–O": 2.08}, "neighbours": {"Li": "9 O (3 at 1.97 to 1.98 and 6 at 2.81 to 2.98 Å) [3 more O at 3.36 to 3.41 Å]", "Np": "6 O (2 at 2.05, 2 at 2.06 and 2 at 2.08 Å) [NpO₆ octahedron]", "Hf": "6 O (4 at 2.08 and 2 at 2.09 Å) [HfO₆ octahedron]", "O1": "2 Li at 1.97 and 2.81 Å, 1 Np at 2.08 Å and 1 Hf at 2.09 Å", "O2": "1 Li at 1.98 Å, 1 Np at 2.05 Å and 1 Hf at 2.08 Å", "O3": "1 Li at 1.98 Å, 1 Np at 2.06 Å and 1 Hf at 2.08 Å"}, "shortest_distances_of_other_pairs_Å": {"Li–Hf": 3.29, "Li–Np": 3.3, "Li–Li": 3.86, "Np–Hf": 3.88}, "lowest_mixture_of_other_formulas": [{"formula": "Li2NpO4", "space_group": "Pnma", "share_of_atoms": 0.7, "formation_energy_eV_per_atom": -2.779, "structure_is_by_analogy": true}, {"formula": "HfO2", "space_group": "P2_1/c", "share_of_atoms": 0.3, "formation_energy_eV_per_atom": -3.802, "structure_is_from": "the Materials Project"}], "energy_above_that_mixture_meV_per_atom": 65}, "structure": {"cell": {"a": 5.322, "b": 5.635, "c": 9.463, "beta": 124.22}, "sites": [["Li", "4e", 0.247, 0.0198, 0.7496], ["Np", "2a", 0, 0, 0], ["Hf", "2d", 0.5, 0, 0.5], ["O", "4e", 0.1213, 0.5357, 0.7495], ["O", "4e", 0.2403, 0.1881, 0.5636], ["O", "4e", 0.3844, 0.6855, 0.5647]], "relaxed_in": "r²SCAN", "before_relaxation": {"source": "a calculated one from the Alexandria database", "space_group": "P2_1/c", "cell": {"a": 5.383, "b": 5.692, "c": 9.558, "beta": 124.28}, "sites": [["Li", "4e", 0.2459, 0.0273, 0.7497], ["Np", "2a", 0, 0, 0], ["Hf", "2d", 0.5, 0, 0.5], ["O", "4e", 0.1258, 0.5293, 0.7497], ["O", "4e", 0.242, 0.1905, 0.5612], ["O", "4e", 0.3788, 0.6886, 0.562]]}}, "notes_on_the_results": {"notes": ["Its band edges weren't searched for again with spin–orbit coupling, so its gap with that may be too wide."]}, "run_times": {"relaxation_and_ground_state": ["The learned potential PET-OMat, first guess at the structure, which DFT may not use (20 atoms): 6 s on 4 vCPUs (Intel Xeon).", "r²SCAN single point, 6 runs (20 atoms): from 5 s (36 k-points, light settings) to 19 s (36 k-points, spin-polarised) on 4 vCPUs (AMD EPYC), summing to 85 s.", "r²SCAN single point, 18 runs (spin-polarised): from 15 s (20 atoms, 36 k-points, light settings) to 2.5 min (40 atoms, 20 k-points, light settings) on 16 vCPUs, summing to 14 min.", "r²SCAN relaxation (20 atoms, 36 k-points, spin-polarised, 9 steps): 68 s on 16 vCPUs (Intel Xeon).", "r²SCAN single point with band energies, 3 runs (40 atoms, spin-polarised): from 62 s (18 k-points, bands at 12 k-points) to 2.4 min (96 k-points, bands at 72 k-points) on 16 vCPUs (Intel Xeon), summing to 5.3 min.", "r²SCAN+SOC single point with band energies (40 atoms, 18 k-points, bands at 12 k-points): 8.5 min on 16 vCPUs (Intel Xeon).", "Together these used 7.7 vCPU-hours."]}}